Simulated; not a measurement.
{"series": "Sharp joins with Rh2Si(010)", "what_changes": "the other conductor, and with it the match of the lattices", "about": "These values are gathered from the members' own records, and the series may have further members that aren't given here. A pair of members is compared in the methods that have both. The methods disagree on it if two put it in opposite orders, each by more than any stated margin, and it's otherwise too close to tell if one is within that margin. Signs are counted likewise. A percentage is null where the mean size is within the margin. Agreement between methods doesn't show that they're right.", "quantities": [{"quantity": "the specific resistance at 300 K, in fΩ m²", "methods_and_checks": ["Landauer transmission at zero bias between perfect leads, by plane-wave DFT, with every method on one structure. The value is 1/G − (1/G₁ + 1/G₂)/2, where G₁ and G₂ are the ballistic conductances of the two leads alone. This method missed its lab check. On sharp joins of 27 pairs of elemental metals, the main method differed from the resistances measured in cold, mostly sputtered multilayers by a factor of 1.8 on average, with 16 too high, and several off by over threefold. A magnet counted by a quarter of the sum of its two spins' resistances. Without the 4 pairs that mix most in those samples the mean factor was 1.6. Where two pairs' measurements differ by over 75%, it ordered them rightly 83% of the time. Through a layer of h-BN it was many orders of magnitude under the one measurement, whose transferred sheet may not have been in clean contact. We found no usable measurement for a conducting liner, a residue or a compound's join."], "members": [{"member": "Cu(111)", "note": "14:2 cells of Cu:Rh2Si, with their closest rows 0° apart and strains of up to 2.7%. Other forms, in r²SCAN: 2.16 (0.02 J/m² higher).", "r²SCAN": 2.06, "PBEsol": 2.01, "LAK": 2.11}, {"member": "Mo(110)", "note": "6:1 cells of Mo:Rh2Si, with their closest rows 5° apart and strains of up to 2.4%.", "r²SCAN": 2.6, "PBEsol": 2.47, "LAK": 2.75}, {"member": "Ru(0001)", "note": "12:2 cells of Ru:Rh2Si, with their closest rows 3° apart and strains of up to 2.4%. Other forms, in r²SCAN: 2.02 (0.02 J/m² higher).", "r²SCAN": 2.0, "PBEsol": 1.98, "LAK": 2.02}], "agreement": {"margin": 0.02, "all methods": {"on_each_member's_sign": {"agree": 3, "disagree": 0}, "on_each_pair's_order": {"agree": 3, "disagree": 0}}, "PBEsol against r²SCAN": {"on_each_member's_sign": {"agree": 3, "disagree": 0}, "on_each_pair's_order": {"agree": 3, "disagree": 0}, "mean_difference": -0.0667, "mean_absolute_difference_as_percent_of_the_mean_size": 3.0, "mean_absolute_difference_in_changes_between_members_as_percent_of_their_mean_size": 18.3}, "LAK against r²SCAN": {"on_each_member's_sign": {"agree": 3, "disagree": 0}, "on_each_pair's_order": {"agree": 3, "disagree": 0}, "mean_difference": 0.0733, "mean_absolute_difference_as_percent_of_the_mean_size": 3.3, "mean_absolute_difference_in_changes_between_members_as_percent_of_their_mean_size": 21.7}}}, {"quantity": "the work of adhesion (the least, where several interfaces were parted), in J/m²", "methods_and_checks": ["Plane-wave DFT, at 0 K, with the other methods as single points. Works of adhesion missed our lab check, on 12 similar pairs, nearly all with Cu. Clean cells at 0 K differed from the measurements, most of which were made hot, by 99% of their size on average (10 too high)."], "members": [{"member": "Cu(111)", "note": "14:2 cells of Cu:Rh2Si, with their closest rows 0° apart and strains of up to 2.7%.", "r²SCAN": 2.93, "PBEsol": 3.15, "RPBE": 2.19}, {"member": "Mo(110)", "note": "6:1 cells of Mo:Rh2Si, with their closest rows 5° apart and strains of up to 2.4%.", "r²SCAN": 4.7, "PBEsol": 5.01, "RPBE": 3.96}, {"member": "Ru(0001)", "note": "12:2 cells of Ru:Rh2Si, with their closest rows 3° apart and strains of up to 2.4%.", "r²SCAN": 4.08, "PBEsol": 4.45, "RPBE": 3.35}], "agreement": {"margin": 0.05, "all methods": {"on_each_member's_sign": {"agree": 3, "disagree": 0}, "on_each_pair's_order": {"agree": 3, "disagree": 0}}, "PBEsol against r²SCAN": {"on_each_member's_sign": {"agree": 3, "disagree": 0}, "on_each_pair's_order": {"agree": 3, "disagree": 0}, "mean_difference": 0.3, "mean_absolute_difference_as_percent_of_the_mean_size": 7.7, "mean_absolute_difference_in_changes_between_members_as_percent_of_their_mean_size": 8.5}, "RPBE against r²SCAN": {"on_each_member's_sign": {"agree": 3, "disagree": 0}, "on_each_pair's_order": {"agree": 3, "disagree": 0}, "mean_difference": -0.737, "mean_absolute_difference_as_percent_of_the_mean_size": 18.9, "mean_absolute_difference_in_changes_between_members_as_percent_of_their_mean_size": 0.6}}}]}